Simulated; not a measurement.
{"series": "Loss of OMe from M(NH2)(OMe)3 as a radical, in the gas", "what_changes": "the central atom, M", "about": "These values are gathered from the members' own records, and the series may have further members that aren't given here. A pair of members is compared in the methods that have both. The methods disagree on it if two put it in opposite orders, each by more than any stated margin, and it's otherwise too close to tell if one is within that margin. Signs are counted likewise. A percentage is null where the mean size is within the margin. Agreement between methods doesn't show that they're right.", "quantities": [{"quantity": "the reaction's enthalpy at 298 K, in kJ/mol", "methods_and_checks": [{"for": ["Ti(NH2)(OMe)3", "Zr(NH2)(OMe)3", "Hf(NH2)(OMe)3"], "about": "Single points, in Gaussian bases, on PBE0-D3(BJ) structures, with shared vibrational and spin–orbit terms. CCSD(T) is in a triple-zeta basis, with MP2's correction to quadruple zeta. A member may never have been made. The check that follows covers only the members that are marked as within it. On 30 measured transition metals' bond enthalpies (nearly all to F, Cl or methyl, and none of them to Zr or Hf), ωB97M-V is off by a mean of 18 kJ/mol (4.8%), and passes the marks that were set beforehand."}, {"for": ["Si(NH2)(OMe)3"], "about": "Single points, in Gaussian bases, on PBE0-D3(BJ) structures, with shared vibrational and spin–orbit terms. CCSD(T) is in a triple-zeta basis, with MP2's correction to quadruple zeta. A member may never have been made. The check that follows covers only the members that are marked as within it. On 36 measured main-group bond enthalpies (nearly all to H, halogens or alkyls, and none of them to Ga or In), ωB97M-V is off by a mean of 10 kJ/mol (3.1%), and passes the marks that were set beforehand."}], "members": [{"member": "Ti(NH2)(OMe)3", "note": "ωB97M-V's reaction energy is 28 kJ/mol below CCSD(T)'s 416 (both electronic), so the main value is unsure.", "ωB97M-V": 374.1, "PBE0-D3(BJ)": 374.0, "r²SCAN-D4": 394.7, "ωB97M(2)": 394.5, "CCSD(T)": 401.8}, {"member": "Zr(NH2)(OMe)3", "ωB97M-V": 464.5, "PBE0-D3(BJ)": 446.4, "r²SCAN-D4": 442.3, "ωB97M(2)": 467.6, "CCSD(T)": 471.6}, {"member": "Hf(NH2)(OMe)3", "ωB97M-V": 483.3, "PBE0-D3(BJ)": 462.4, "r²SCAN-D4": 459.5, "ωB97M(2)": 486.4, "CCSD(T)": 496.4}, {"member": "Si(NH2)(OMe)3", "ωB97M-V": 515.9, "PBE0-D3(BJ)": 482.1, "r²SCAN-D4": 476.8, "ωB97M(2)": 515.8, "CCSD(T)": 520.5}], "agreement": {"margin": 4.0, "all methods": {"on_each_member's_sign": {"agree": 4, "disagree": 0}, "on_each_pair's_order": {"agree": 6, "disagree": 0}}, "PBE0-D3(BJ) against ωB97M-V": {"on_each_member's_sign": {"agree": 4, "disagree": 0}, "on_each_pair's_order": {"agree": 6, "disagree": 0}, "mean_difference": -18.2, "mean_absolute_difference_as_percent_of_the_mean_size": 4.0, "mean_absolute_difference_in_changes_between_members_as_percent_of_their_mean_size": 23.4}, "r²SCAN-D4 against ωB97M-V": {"on_each_member's_sign": {"agree": 4, "disagree": 0}, "on_each_pair's_order": {"agree": 6, "disagree": 0}, "mean_difference": -16.1, "mean_absolute_difference_as_percent_of_the_mean_size": 5.8, "mean_absolute_difference_in_changes_between_members_as_percent_of_their_mean_size": 40.7}, "ωB97M(2) against ωB97M-V": {"on_each_member's_sign": {"agree": 4, "disagree": 0}, "on_each_pair's_order": {"agree": 6, "disagree": 0}, "mean_difference": 6.62, "mean_absolute_difference_as_percent_of_the_mean_size": 1.5, "mean_absolute_difference_in_changes_between_members_as_percent_of_their_mean_size": 13.8}, "CCSD(T) against ωB97M-V": {"on_each_member's_sign": {"agree": 4, "disagree": 0}, "on_each_pair's_order": {"agree": 6, "disagree": 0}, "mean_difference": 13.1, "mean_absolute_difference_as_percent_of_the_mean_size": 2.9, "mean_absolute_difference_in_changes_between_members_as_percent_of_their_mean_size": 17.0}}}, {"quantity": "the length of the bond that breaks, in Å", "methods_and_checks": ["Relaxed in PBE0-D3(BJ), in the DFT code. On 33 measured gas-phase bond lengths, PBE0-D3(BJ) is off by a mean of 0.009 Å (0.5%), and passes the marks that were set beforehand."], "members": [{"member": "Ti(NH2)(OMe)3", "PBE0-D3(BJ)": 1.791}, {"member": "Zr(NH2)(OMe)3", "PBE0-D3(BJ)": 1.929}, {"member": "Hf(NH2)(OMe)3", "PBE0-D3(BJ)": 1.919}, {"member": "Si(NH2)(OMe)3", "PBE0-D3(BJ)": 1.634}]}]}